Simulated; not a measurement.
{"formula": "K3WCl2F6", "space_group": "P-3m1", "property": "magnetic ground state among collinear orders", "method": {"name": "r²SCAN+U (U = 3 eV on W)", "program": "dft", "known_error": "On oxides and halides with a U in our tests, it told rightly whether a magnet has a net moment or is an antiferromagnet in 158 of 184, missed measured ordered moments by 0.3 μB on average, and gave an order to 10 of 11 that really have none. Its competing phases and elements may have used any of our builds. Put on one zero, their energies agreed within 0.13 meV per atom in nine of ten, but about one magnetic run in fifty ended in another state."}, "notes": ["The moments are spins alone, and a site's is that within a sphere whose radius is about 0.4 of its atom's shortest bond. That holds only a third to three quarters of a 4d or 5d ion's spin.", "The values with spin–orbit coupling rest on a further run, with no atom moved and the spins started along c. All the others leave it out.", "The gap in r²SCAN+U may be too narrow, but a U on Mo or W can also open a gap in a crystal that is really a metal.", "The magnetic orders were compared without spin–orbit coupling, which is strong on W, and can change which is lowest.", "A U can give moments to a compound with one d electron that really has none, as it does the metal SrVO₃, and VO₂, whose ions really pair."], "caution": "Some of these results are doubtful; see the notes after them.", "structure": {"cell": {"a": 8.029, "c": 4.304}, "sites": [["K", "3e", 0.5, 0, 0], ["W", "1b", 0, 0, 0.5], ["Cl", "2d", "1/3", "2/3", 0.4738], ["F", "6i", 0.1157, 0.8843, 0.7364]], "relaxed_in": "r²SCAN+U (U = 3 eV on W)", "starting_structure": "a calculated one from the Alexandria database"}, "values": {"magnetic_order": "antiferromagnetic", "kind_of_order_is_decided_in_this_method": true, "net_moment_μB_per_formula_unit": 0.0, "site_moments_μB": {"W": [0.44, -0.44]}, "with_spin_orbit": {"sizes_of_spin_moments_μB": {"W": 0.41}}, "without_it_on_the_same_k_points": {"sizes_of_spin_moments_μB": {"W": 0.44}}, "list_of_orders": [{"order": "the ground state's order (spins opposed in all of the W–W pairs at 4.30 Å and 2/3 at 8.03 Å)", "energy_meV_per_magnetic_atom": -1.0}, {"order": "spins opposed in all of the W–W pairs at 4.30 Å and none at 8.03 Å", "energy_meV_per_magnetic_atom": -1.0}, {"order": "spins opposed in none of the W–W pairs at 4.30 Å and 2/3 at 8.03 Å", "energy_meV_per_magnetic_atom": 0.0}, {"order": "parallel spins", "energy_meV_per_magnetic_atom": 0}]}, "ground_state": {"method": "r²SCAN+U", "program": "dft", "energy_above_hull_meV_per_atom": 34}, "notes_on_the_results": {"notes": ["By their coarse meshes of k-points, the list's energies can be several meV off.", "The crystal's relaxation began in space group C2/m with 12 atoms in the primitive cell, and ended within 0.03 Å of the higher symmetry of space group P-3m1.", "Spins are opposed in all of the W–W pairs at 4.30 Å. The spins form alternating (101) layers, 3.7 Å apart.", "This is the lowest state found from nine collinear starts. The list's distances and energies, per W, are from rougher runs with fewer k-points, on the structure relaxed from parallel spins. With the two compared states relaxed and with the full k-points, this state lies 0.9 meV per W below parallel spins. The list leaves out the state without moments, which lies at +867.", "The electrons with a U may settle in several states, and this is the lowest that a search found in this cell."]}}